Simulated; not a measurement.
{"formula": "Cu3CrTe3S", "space_group": "R3m", "property": "magnetic moments under pressure", "method": {"name": "r²SCAN, from cells of slightly less and more volume with the shape and atoms relaxed, at 0 K", "program": "dft", "known_error": "In our tests of r²SCAN on three strongly magnetic metals, the net moment's fall with pressure was within 12% of the measured one in two of them, but three times too small in YFe₂, and in 29 crystals whose d ln m/d ln V was 1 or more, another meta-GGA found no magnetic order in half, and typically differed by a factor of two in the rest."}, "notes": ["The values leave out spin–orbit coupling.", "The remaining notes are on the crystal's structure and ground state.", "Without a U, r²SCAN can turn an insulating sulfide or selenide with moments into a metal, as r²SCAN did GaV₄S₈ in our tests, though most such metals had no gap in HSE06 either.", "r²SCAN can give a metal moments that are too large, or that the real one lacks, and can choose the wrong order."], "caution": "The crystal's structure or ground state is in some doubt; see the notes after the results.", "structure": {"cell": {"a": 8.085, "c": 10.224}, "sites": [["Cu", "9b", 0.1588, 0.8412, 0], ["Cr", "3a", 0, 0, 0.1693], ["Te", "9b", 0.1728, 0.8272, 0.2522], ["S", "3a", 0, 0, 0.9521]], "relaxed_in": "r²SCAN", "starting_structure": "a calculated one, made by putting other elements into a structure from the Materials Project or the Crystallography Open Database and relaxing it with the learned potential PET-OMat"}, "values": {"log_moment_slope_with_log_volume": -0.37, "hydrostatic_bulk_modulus_GPa": 33.7}, "ground_state": {"method": "r²SCAN", "program": "dft", "energy_above_hull_meV_per_atom": 95, "magnetic_order": "antiferromagnetic"}, "notes_on_the_results": {"notes": ["With 2% less and more volume (steps of 0.02 in ln V), and the shape and atoms relaxed, in the same magnetic order, the pressure changes by +0.70 and −0.65 GPa, which is a bulk modulus of 33.7 GPa. Each 1% of volume changes a by 0.28% and c by 0.45%.", "The integral of the spin density's size, which is 0.47 μB per atom, changes by +0.81% when squeezed and by −0.68% when stretched, so d ln m/d ln V is −0.37.", "The remaining notes are on the crystal's structure and ground state.", "In its magnetic order, a distortion strains the crystal by up to 1.7%, which is averaged out in the structure that is given."]}, "run_times": {"this_property": ["r²SCAN relaxation in a fixed cell, 9 runs (16 atoms, 216 k-points, spin-polarised): from 54 s (2 steps) to 2.2 min (4 steps) on 16 vCPUs (AMD EPYC), summing to 13 min."]}}